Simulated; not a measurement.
{"series": "Au in the voids of amorphous diborides", "what_changes": "the metal", "about": "These values are gathered from the members' own records, and the series may have further members that aren't given here. A pair of members is compared in the methods that have both. The methods disagree on it if two put it in opposite orders, each by more than any stated margin, and it's otherwise too close to tell if one is within that margin. Signs are counted likewise. A percentage is null where the mean size is within the margin. Agreement between methods doesn't show that they're right.", "quantities": [{"quantity": "the mean solution energy of an extra atom that was put into a void, against its element, in eV", "methods_and_checks": ["Plane-wave PAW DFT, on paths that a learned potential proposed, in cells of 100 to 120 atoms that learned potentials quenched. The other methods are single points on them, and PBEsol's and RPBE's are scaled to their own volumes. This missed its check. It rests on three loose measurements of Cu's activation energy, with a mark of 25% on average. The last probably includes the energy of solution, and our mean top over the element is 58% under it. We found no value that we could use for amorphous Ta–N, Ta–Si–N, Ti–Si–N, W–N or a carbide. In 32 scored cases in metallic glasses the same barrier was on average 53% off, and too low in all. So these single hops' barriers and rates shouldn't be taken for those of long-range diffusion. No solution energy was checked. Sites differ, so in nitrides and carbides a case's mean solution energy has a standard error of about 0.24 eV (34% of its typical size), and its mean barrier one of 0.23 eV (18%). In other hosts those are 0.16 eV (26%) and 0.18 eV (16%)."], "members": [{"member": "amorphous TiB₂", "note": "In 2 of 6 places it took a host atom's site. Its record has doubts on 4 of 6 places.", "PBEsol": 0.45, "RPBE": 0.75}, {"member": "amorphous ZrB₂", "note": "In 2 of 6 places it took a host atom's site. Its record has doubts on 2 of 6 places.", "PBEsol": 0.66, "RPBE": 0.83}, {"member": "amorphous TaB₂", "note": "In 5 of 6 places it took a host atom's site. Its record has doubts on 1 of 6 places.", "r²SCAN": 1.86, "PBEsol": 1.54, "RPBE": 1.8}]}, {"quantity": "the mean barrier of the lowest single hop that was found from where it came to rest, in eV", "methods_and_checks": ["Plane-wave PAW DFT, on paths that a learned potential proposed, in cells of 100 to 120 atoms that learned potentials quenched. The other methods are single points on them, and PBEsol's and RPBE's are scaled to their own volumes. This missed its check. It rests on three loose measurements of Cu's activation energy, with a mark of 25% on average. The last probably includes the energy of solution, and our mean top over the element is 58% under it. We found no value that we could use for amorphous Ta–N, Ta–Si–N, Ti–Si–N, W–N or a carbide. In 32 scored cases in metallic glasses the same barrier was on average 53% off, and too low in all. So these single hops' barriers and rates shouldn't be taken for those of long-range diffusion. No solution energy was checked. Sites differ, so in nitrides and carbides a case's mean solution energy has a standard error of about 0.24 eV (34% of its typical size), and its mean barrier one of 0.23 eV (18%). In other hosts those are 0.16 eV (26%) and 0.18 eV (16%)."], "members": [{"member": "amorphous TiB₂", "note": "In 2 of 6 places it took a host atom's site. Its record has doubts on 4 of 6 places.", "r²SCAN": 2.43, "PBEsol": 2.53, "RPBE": 2.33}, {"member": "amorphous ZrB₂", "note": "In 2 of 6 places it took a host atom's site. Its record has doubts on 2 of 6 places.", "r²SCAN": 2.09, "PBEsol": 2.1, "RPBE": 1.97}, {"member": "amorphous TaB₂", "note": "In 5 of 6 places it took a host atom's site. Its record has doubts on 1 of 6 places.", "r²SCAN": 2.11, "PBEsol": 2.17, "RPBE": 2.0}], "agreement": {"margin": 0.05, "all methods": {"on_each_member's_sign": {"agree": 3, "disagree": 0}, "on_each_pair's_order": {"agree": 2, "disagree": 0, "too_close_to_tell": 1}}, "PBEsol against r²SCAN": {"on_each_member's_sign": {"agree": 3, "disagree": 0}, "on_each_pair's_order": {"agree": 2, "disagree": 0, "too_close_to_tell": 1}, "mean_difference": 0.0567, "mean_absolute_difference_as_percent_of_the_mean_size": 2.6, "mean_absolute_difference_in_changes_between_members_as_percent_of_their_mean_size": 26.5}, "RPBE against r²SCAN": {"on_each_member's_sign": {"agree": 3, "disagree": 0}, "on_each_pair's_order": {"agree": 2, "disagree": 0, "too_close_to_tell": 1}, "mean_difference": -0.11, "mean_absolute_difference_as_percent_of_the_mean_size": 5.0, "mean_absolute_difference_in_changes_between_members_as_percent_of_their_mean_size": 5.9}}}, {"quantity": "the mean energy at that hop's top, against the guest's element, in eV", "methods_and_checks": ["Plane-wave PAW DFT, on paths that a learned potential proposed, in cells of 100 to 120 atoms that learned potentials quenched. The other methods are single points on them, and PBEsol's and RPBE's are scaled to their own volumes. This missed its check. It rests on three loose measurements of Cu's activation energy, with a mark of 25% on average. The last probably includes the energy of solution, and our mean top over the element is 58% under it. We found no value that we could use for amorphous Ta–N, Ta–Si–N, Ti–Si–N, W–N or a carbide. In 32 scored cases in metallic glasses the same barrier was on average 53% off, and too low in all. So these single hops' barriers and rates shouldn't be taken for those of long-range diffusion. No solution energy was checked. Sites differ, so in nitrides and carbides a case's mean solution energy has a standard error of about 0.24 eV (34% of its typical size), and its mean barrier one of 0.23 eV (18%). In other hosts those are 0.16 eV (26%) and 0.18 eV (16%)."], "members": [{"member": "amorphous TiB₂", "note": "In 2 of 6 places it took a host atom's site. Its record has doubts on 4 of 6 places.", "r²SCAN": 3.22, "PBEsol": 2.98, "RPBE": 3.08}, {"member": "amorphous ZrB₂", "note": "In 2 of 6 places it took a host atom's site. Its record has doubts on 2 of 6 places.", "r²SCAN": 2.87, "PBEsol": 2.76, "RPBE": 2.8}, {"member": "amorphous TaB₂", "note": "In 5 of 6 places it took a host atom's site. Its record has doubts on 1 of 6 places.", "r²SCAN": 3.98, "PBEsol": 3.71, "RPBE": 3.8}], "agreement": {"margin": 0.05, "all methods": {"on_each_member's_sign": {"agree": 3, "disagree": 0}, "on_each_pair's_order": {"agree": 3, "disagree": 0}}, "PBEsol against r²SCAN": {"on_each_member's_sign": {"agree": 3, "disagree": 0}, "on_each_pair's_order": {"agree": 3, "disagree": 0}, "mean_difference": -0.207, "mean_absolute_difference_as_percent_of_the_mean_size": 6.2, "mean_absolute_difference_in_changes_between_members_as_percent_of_their_mean_size": 14.4}, "RPBE against r²SCAN": {"on_each_member's_sign": {"agree": 3, "disagree": 0}, "on_each_pair's_order": {"agree": 3, "disagree": 0}, "mean_difference": -0.13, "mean_absolute_difference_as_percent_of_the_mean_size": 3.9, "mean_absolute_difference_in_changes_between_members_as_percent_of_their_mean_size": 9.9}}}]}